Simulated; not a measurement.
{"material": "A free film of tetragonal (P4₂/nmc) ZrO2 with (100) faces, 8 layers of cations thick, at its crystal's own lattice, with 3 × (NH3 taken up) on each face of the cell", "series": ["A free film of tetragonal (P4₂/nmc) ZrO2 with (100) faces, 8 layers of cations thick, at its crystal's own lattice, with both faces ended alike. What changes is the ending.", "A free film of a compound in the phase tetragonal (P4₂/nmc) with (100) faces, 8 layers of cations thick, at its crystal's own lattice, with 3 × (NH3 taken up) on each face of the cell. What changes is the compound.", "A free film of ZrO2 with faces that come from the fluorite cube's {110}, 8 layers of cations thick, at its crystal's own lattice, with 3 × (NH3 taken up) on each face of the cell. What changes is the phase and its face.", "A free film of tetragonal (P4₂/nmc) ZrO2 with (100) faces, 8 layers of cations thick, at its crystal's own lattice, with n × (NH3 taken up) on each face of the cell. What changes is the number n."], "method": "Plane-wave PAW DFT in VASP 6.6.1, with static nuclei and a 600 eV cutoff, on a neutral periodic film of Zr16O32H18N6 with 14 Å of vacuum and a dipole correction. It was cut from the crystal's r²SCAN+rVV10 structure (indexed on a cell of 3.595, 3.595 and 5.204 Å at 90.0°, 90.0° and 90.0°), with a face of 5.204 × 7.189 Å at 90.0°. Energies are on a 2×1 k-mesh that is shifted off Γ. Levels are on a 2×2 one with Γ, which can miss a band's edge, and so are HSE06's energies, as differences from r²SCAN+rVV10's. One-shot HSE06 is HSE06's energy and levels on r²SCAN+rVV10's orbitals, without self-consistency. There is no vibrational energy, substrate or electrode. The learned potential PET-MAD, with an electrostatic term of ours, relaxed 1243 arrangements of a face on 2 cuts of the crystal, with the inside held, and then 64 whole films. It also relaxed 3 starts made from the forms that like films take at another thickness or strain, in a smaller cell or in a like compound. With steps from PET-MAD, r²SCAN+rVV10 relaxed 4 structures, and this is the lowest that keeps the phase. The others ended +0.03, +0.03 and +0.07 eV from it. No larger cell was searched, and no other phase unless this film or a like one fell into it. Every atom was free, with no symmetry. The other functionals' values are single points on that structure and on its crystal's. By our own marks, a film keeps its phase if at most a twentieth of its middle layers' bonds break, as few are new, and as vectors they lie within 0.3 Å of the crystal's on average, and keep 40% of the differences between their lengths. A bond that moves by over 1.2 Å counts as broken.", "known_errors": ["r²SCAN+rVV10's adsorption energies of water, with no vibrations, against 10 heats measured on oxides' powders: 39% off on average (our mark is 25%), and 10 are too large in size; the changes between them are 59% off (mark 50%), and 26 of 33 go the right way. This missed our marks.", "r²SCAN+rVV10's adsorption energies of water and ammonia, with no vibrations, against 6 from thermal desorption off single faces of TiO2 and MgO: 24% off on average (our mark is 25%), and 5 are too large in size; the changes between them are 40% off (mark 50%), and 6 of 6 go the right way. This met our marks.", "r²SCAN+rVV10's surface energies with water, against 7 measured on powders: 62% off on average (our mark is 25%), and 0 are too large in size; the changes between them are 92% off (mark 50%), and 13 of 17 go the right way. This missed our marks.", "The crystals' ionisation energies in HSE06, one-shot or self-consistent, against 9 from photoemission on oxides and GaN: 7% off on average (our mark is 10%), and 3 are too large in size; the changes between them are 71% off (mark 50%), and 24 of 27 go the right way. This missed our marks.", "A search with twice the effort, from another seed, found a lower form, by over 0.02 J/m², in 3 of 34 films with an ending or moved ions that keep their phase. The largest gain was 0.09 J/m², or 8% of their mean surface energy.", "The records give the forms so found, but a film with no such start may have missed as much.", "With hydrogen on the faces, the levels depend on which of several nearly tied arrangements is lowest. In 33 of our first 94 watered films with several forms, those within 0.1 eV of each other differed by over 0.5 eV in the vacuum's step, and by up to 1.9 eV, or 30% of an ionisation energy.", "In PBEsol, Quantum ESPRESSO's energies for each area differ from VASP's by 1.1% on average, in 82 of our bare films.", "On average over the 319 of our bare ZrO2 films that had both, one-shot HSE06 differs from self-consistent HSE06 by 0.2% in the energy for each area, +0.05 eV (+0.6%) in the ionisation energy and +0.12 eV (+2.4%) in the gap."], "doubts": ["Some of these results are doubtful; see the notes after them."], "thickness_at_the_crystal's_density_nm": 1.44, "r²SCAN+rVV10_phase": "Of the 96 bonds that its middle has as cut, it has broken 2, and it has made 0 new. As vectors they lie 0.15 Å from the crystal's, and have 93% of the differences between their lengths. The coordination there is 6.6. So it keeps its phase.", "energies": {"about": "The film's energy over that of its crystal and the gases, for the area of its two faces, so it's their mean. The cell takes up 6 NH3, as free molecules at 0 K.", "surface_energy_J_per_m2": {"r²SCAN+rVV10": 0.387, "r²SCAN": 0.341, "PBEsol": 0.257, "LDA": 0.07, "one-shot HSE06": 0.383, "spread_as_percent_of_the_main_value": 82}, "the_compound's_usual_phase": "monoclinic (P2₁/c)", "the_film's_energy_over_that_phase's_crystal_and_the_gases_meV_per_cation": {"r²SCAN+rVV10": 173.9, "r²SCAN": 179.4, "PBEsol": 153.6, "LDA": 75.3, "one-shot HSE06": 208.3}, "its_own_crystal's_part_of_that_meV_per_cation": {"r²SCAN+rVV10": 60.9, "r²SCAN": 79.8, "PBEsol": 78.7, "LDA": 54.7, "one-shot HSE06": 96.6}, "coverage": "8.02 × (NH3 taken up) per nm²", "energy_of_the_change_from_the_bare_film_eV": {"for": "each (NH3 taken up)", "r²SCAN+rVV10": -0.93, "r²SCAN": -0.756, "PBEsol": -0.729, "LDA": -1.082, "one-shot HSE06": -0.609, "methods_agree_on_the_sign": "yes"}}, "r²SCAN+rVV10_stress": {"about": "The film's stress beyond its crystal's, as the mean of its two faces. It's positive where a face would shrink, and x is along the cell's first axis.", "surface_stress_N_per_m": {"xx": -0.74, "yy": 3.34, "xy": 0.15}}, "levels_eV": {"the_top's_vacuum_over_the_bottom's": {"r²SCAN+rVV10": -0.02, "r²SCAN": -0.02, "PBEsol": -0.02, "LDA": -0.02}, "about_the_edges": "Against the vacuum beside each face. The film's own edges are its last filled and first empty levels, wherever in the film they lie. The crystal's edges are those of the bulk, placed by the mean potential at the middle layers' cations, so they leave out surface states and confinement.", "the_film's_own_edges": {"r²SCAN+rVV10": {"top": {"ionisation_energy": 4.86, "electron_affinity": 0.93}, "bottom": {"ionisation_energy": 4.88, "electron_affinity": 0.95}, "gap": 3.93}, "one-shot HSE06": {"top": {"ionisation_energy": 5.54, "electron_affinity": 0.69}, "bottom": {"ionisation_energy": 5.56, "electron_affinity": 0.71}, "gap": 4.86}}, "the_crystal's_edges": {"r²SCAN+rVV10": {"top": {"ionisation_energy": 5.56, "electron_affinity": 0.98}, "bottom": {"ionisation_energy": 5.58, "electron_affinity": 1.0}, "gap": 4.58}, "one-shot HSE06": {"top": {"ionisation_energy": 6.28, "electron_affinity": 0.5}, "bottom": {"ionisation_energy": 6.3, "electron_affinity": 0.52}, "gap": 5.79}}}, "r²SCAN+rVV10_structure": {"about": "Coordinations are Hoppe's effective ones, with their weighted bond lengths. An anion's charge is Bader's, with its hydrogens'. A face's anions are those down to 1.2 Å under its outer layer of cations.", "space_group_within_0.05_A": "P1", "its_cut_leaves_two_like_faces": true, "the_crystal": {"coordination": 6.7, "bond_A": 2.156, "bader_charge_e": 2.69, "anions": ["8 O on 4 cations at 2.23 Å, -1.34 e"]}, "layers_of_cations_from_the_top": {"coordination": [6.3, 6.9, 6.6, 6.6, 6.7, 6.6, 7.0, 6.2], "bond_A": [2.148, 2.169, 2.158, 2.155, 2.157, 2.153, 2.17, 2.143], "bader_charge_e": [2.65, 2.69, 2.68, 2.69, 2.69, 2.68, 2.69, 2.64]}, "spacings_between_them_A": [1.532, 1.988, 1.688, 1.901, 1.683, 1.999, 1.521], "their_changes_from_the_crystal's_percent": [-14.8, 10.6, -6.1, 5.7, -6.4, 11.2, -15.4], "each_face's_anions_and_any_foreign_ones_inside": {"top": ["1 NH2 on 1 cation at 2.16 Å, -0.65 e", "1 NH3 on 0 cations, -0.01 e", "1 NH3 on 1 cation at 2.35 Å, +0.04 e", "3 O on 3 cations at 2.12 Å, -1.32 e", "1 OH on 3 cations at 2.43 Å, -0.73 e"], "bottom": ["1 NH2 on 1 cation at 2.17 Å, -0.66 e", "1 NH3 on 0 cations, -0.01 e", "1 NH3 on 1 cation at 2.35 Å, +0.04 e", "3 O on 3 cations at 2.13 Å, -1.32 e", "1 OH on 2 cations at 2.30 Å, -0.72 e"]}, "cell_A": [[5.204, 0.0, 0.0], [0.0, 7.189, 0.0], [0.0, 0.0, 33.6]], "fractional_positions": {"H": "0.5015 0.9911 0.7913; 0.1623 0.7957 0.7679; 0.8916 0.6803 0.7654; 0.2243 0.2353 0.7642; 0.9048 0.2398 0.7631; 0.7491 0.9596 0.7622; 0.0774 0.4328 0.7531; 0.4839 0.0264 0.7428; 0.6198 0.4851 0.7130; 0.8704 0.2290 0.2870; 0.8746 0.7741 0.2573; 0.4644 0.1814 0.2464; 0.1371 0.7099 0.2365; 0.2865 0.9907 0.2363; 0.6053 0.9812 0.2357; 0.2975 0.4350 0.2337; 0.5730 0.5442 0.2330; 0.8821 0.7365 0.2087", "N": "0.5960 0.0454 0.7675; 0.0690 0.2905 0.7501; 0.0398 0.7305 0.7490; 0.4475 0.4760 0.2509; 0.4509 0.0391 0.2495; 0.9803 0.7928 0.2319", "O": "0.7501 0.4885 0.6926; 0.2889 0.0015 0.6912; 0.8080 0.0042 0.6863; 0.2470 0.4979 0.6816; 0.8204 0.7297 0.6357; 0.3258 0.7644 0.6336; 0.8205 0.2665 0.6333; 0.3256 0.2334 0.6325; 0.2180 0.5004 0.5836; 0.7054 0.9952 0.5827; 0.7158 0.5020 0.5786; 0.1949 0.9978 0.5749; 0.3042 0.2551 0.5275; 0.8002 0.2425 0.5265; 0.8028 0.7555 0.5265; 0.3006 0.7433 0.5262; 0.1953 0.0041 0.4738; 0.6976 0.5031 0.4734; 0.6956 0.9948 0.4731; 0.1953 0.4937 0.4721; 0.3025 0.7500 0.4244; 0.7831 0.2530 0.4204; 0.7940 0.7421 0.4175; 0.2817 0.2490 0.4169; 0.6730 0.0065 0.3670; 0.1663 0.9893 0.3670; 0.1711 0.5121 0.3665; 0.6767 0.4852 0.3637; 0.2525 0.2511 0.3165; 0.6945 0.7530 0.3110; 0.2114 0.7542 0.3109; 0.7536 0.2249 0.3092", "Zr": "0.0611 0.7606 0.6852; 0.0625 0.2399 0.6811; 0.5578 0.9975 0.6408; 0.5225 0.5018 0.6343; 0.0079 0.7483 0.5788; 0.0145 0.2496 0.5780; 0.5020 0.9969 0.5292; 0.5055 0.5010 0.5271; 0.9922 0.2488 0.4724; 0.9960 0.7486 0.4708; 0.4846 0.9998 0.4224; 0.4879 0.4998 0.4206; 0.9772 0.2519 0.3653; 0.9367 0.7492 0.3587; 0.4364 0.9922 0.3187; 0.4321 0.5137 0.3148"}}, "notes_on_the_results": {"doubts": ["Some of its molecules are on no cation, and can turn at little cost, so its levels and the vacuum's step are those of just one of many nearly tied arrangements.", "The bare film leaves this phase, so the energy of the change from it includes that, and is only rough. "]}, "run_times": ["a crystal's r²SCAN+rVV10 relaxation in VASP, with steps from PET-MAD, 10 runs (12 to 24 atoms): 274 to 1,537 s each on 16 vCPUs (AMD EPYC, Intel Xeon).", "a search of the faces with the learned potential PET-MAD, 6 runs (48 to 72 atoms): 190 to 871 s each on 16 vCPUs (AMD EPYC, Intel Xeon).", "a film's r²SCAN+rVV10 relaxation in VASP, with steps from PET-MAD, 13 runs (48 to 72 atoms): 285 to 2,186 s each on 16 vCPUs (AMD EPYC, Intel Xeon).", "relaxations with the learned potential PET-MAD, 6 runs (48 to 72 atoms): 37 to 116 s each on 8 vCPUs (AMD EPYC, Intel Xeon).", "a film's single points in VASP, in r²SCAN+rVV10, r²SCAN, PBEsol and the LDA, with Bader's charges by critic2, 2 runs (48 to 72 atoms): 654 to 892 s each on 16 vCPUs (AMD EPYC).", "a film's one-shot HSE06 single point in VASP, after one in r²SCAN+rVV10, 2 runs (48 to 72 atoms): 587 to 1,138 s each on 16 vCPUs (Intel Xeon).", "a crystal's single points in VASP, in r²SCAN+rVV10, r²SCAN, PBEsol and the LDA, with Bader's charges by critic2 (12 atoms): 193 s on 8 vCPUs (AMD EPYC).", "a crystal's one-shot HSE06 single point in VASP, after one in r²SCAN+rVV10, 3 runs (12 atoms): 183 to 250 s each on 8 vCPUs (AMD EPYC).", "a crystal's single points in VASP, in r²SCAN+rVV10, r²SCAN, PBEsol and the LDA, with Bader's charges by critic2, 2 runs (12 atoms): 155 to 179 s each on 16 vCPUs (AMD EPYC).", "a film's HSE06 single point in VASP, after one in r²SCAN+rVV10 (48 atoms): 3,158 s on 32 vCPUs (AMD EPYC).", "a crystal's HSE06 single point in VASP, after one in r²SCAN+rVV10 (12 atoms): 925 s on 32 vCPUs (AMD EPYC).", "a crystal's r²SCAN+rVV10 relaxation in VASP, with steps from PET-MAD, 2 runs (12 atoms): 330 to 446 s each on 8 vCPUs (Intel Xeon).", "a molecule's r²SCAN+rVV10 relaxation in VASP, and its single points in the other functionals (4 atoms): 344 s on 16 vCPUs (Intel Xeon)."]}